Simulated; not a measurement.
{"material": "amorphous SiO₂/largely crystalline HfO₂ with an oxide layer of 75% Ge and 25% Pa", "family": "dipole layers between amorphous silica and largely crystalline hafnia", "design": {"dopant": "Pa", "codopant": "Ge", "share": 75}, "added_cations_1e14_per_cm2": {"Ge": 5.44, "Pa": 1.81}, "method": "Learned potentials made this structure. NEP89 quenched the two films, and PET-MAD relaxed them, and then, with every mass set to 25 u, melted the middle of the stack at 5000 K, held it at 3200 K for 4.5 ps, cooled it to 1400 K in 9 ps and then to 100 K, and relaxed it. r²SCAN at 500 eV (PAW, Γ point, dipole correction) then relaxed it for up to 12 steps, towards 0.12 eV/Å. Atoms tagged 0 stayed where the potentials put them, and those tagged 2 moved as one body. The undoped stacks' and crystalline oxides' values were calculated beforehand in the DFT code, with the same PAW files. A threshold shift is the vacuum step of a blank, which is the same stack with a layer of HfO₂, less this stack's.", "check_against_measurements": "This method missed its check: for six elements, differences between mean shifts were 0.32 V off, where 0.25 was allowed and predicting no change gives 0.44. That supports a large change's direction, and not its size. The other quantities are unchecked. No measured shift was compared for Ge. No measured shift was compared for Pa.", "limits": "There is no silicon channel, gate metal or fixed charge, and the layer was put at the interface by hand. The potentials have no explicit long-range electrostatics. PET-MAD's energies favour large dipoles more than r²SCAN's do, so it probably exaggerates differences between layers. The slab's free faces can set its gap. The melt's height is fixed by an assumed volume for each oxide, which the added thickness mostly repeats.", "note": "This is one small glass. Its step scatters from glass to glass by 0.6 to 1.2 V, depending on the layer, so only the mean of many is a prediction. A state's shares are as the DFT code divides it among the atoms, and another division would give other shares.", "zero_of_the_shifts": "The blank only adds HfO₂ to HfO₂, which should shift nothing, yet its vacuum step lies 0.26 ± 0.05 V from that of the stack with no layer, for an unknown cause. So the zero of these shifts is unsure by about that much, and those from the blank were mostly more negative than the measured ones. This layer's mean shift is negative from the blank and positive from the stack with no layer, so the calculation doesn't show which way it moves a threshold.", "threshold_shift_of_all_cells_V": {"mean": -0.126, "standard_error": 0.066, "cells": 125, "mean_from_the_stack_with_no_layer": 0.135}, "r2SCAN": {"vacuum_step_hafnia_less_silica_eV": -1.045, "slab_gap_eV": 2.993, "highest_filled_state_shares": {"O": 0.95, "Si": 0.0, "Hf": 0.04, "Ge": 0.0, "Pa": 0.0}, "lowest_empty_state_shares": {"O": 0.14, "Si": 0.0, "Hf": 0.03, "Ge": 0.0, "Pa": 0.83}, "threshold_shift_V": -0.78, "largest_force_left_eV_per_angstrom": 0.077, "dopants": {"Ge": {"effective_coordination_number": 3.95, "oxygen_bond_angstrom": 1.748, "share_of_its_oxygens_on_Si": 0.35, "share_of_its_oxygens_on_Hf": 0.35}, "Pa": {"effective_coordination_number": 5.56, "oxygen_bond_angstrom": 2.199, "share_of_its_oxygens_on_Si": 0.08, "share_of_its_oxygens_on_Hf": 0.75}}, "Si_O_Si_bridges": 41, "oxygens_on_one_Si": 14, "O_O_bonds": 0}, "structure_from_the_learned_potentials": {"cell_angstrom": [10.5, 10.5, 29.0], "elements": "O Si O O O O O O Si Si O O O Si O O O Si O O Si O O O Si Si O Si Si Si Si O O O O O O Si Si O Si O Si O O O O O Si Si O O O Si O O O Si O O Si O Si O O Si Si O O O O O Hf O O O Hf O O O O O O O O O Hf O Hf O O O O O O O Hf O O O O O Hf O Hf O O O Hf O Hf Hf Hf O O O Hf O Hf Hf O O O Hf Hf O Hf O Hf O O Hf O O O Hf O Hf Hf Hf O Hf O O Ge O O Pa O O O Pa Ge Ge O O Ge O O Ge O O O O O Ge O O O", "tags": "1100001100011111010100011011000110001000100101011100010010010101011010002121112222112222121221221112211112122222121211112112212221221111121221111111111111111111111111111", "positions_angstrom": [[0.476, 4.611, 11.407], [0.765, 1.154, 9.152], [7.84, 9.416, 5.55], [8.157, 5.403, 7.339], [1.144, 0.239, 5.797], [3.814, 4.537, 5.537], [6.913, 8.35, 9.661], [7.051, 0.776, 9.424], [5.002, 1.686, 6.072], [2.759, 5.348, 6.5], [5.724, 2.92, 5.326], [6.695, 2.008, 13.281], [5.163, 9.941, 10.496], [7.384, 2.503, 18.038], [4.581, 3.606, 12.271], [5.325, 7.597, 11.652], [7.448, 3.324, 8.848], [9.289, 6.707, 10.465], [1.737, 1.59, 7.919], [2.643, 3.306, 10.604], [8.158, 5.497, 5.712], [0.932, 2.723, 5.599], [3.029, 6.828, 5.918], [9.347, 5.363, 9.509], [2.072, 6.963, 14.738], [9.995, 9.21, 8.602], [9.778, 8.186, 9.892], [1.15, 3.175, 11.216], [6.322, 9.556, 6.116], [4.019, 7.942, 6.534], [8.679, 4.283, 8.39], [5.582, 5.868, 9.766], [1.791, 5.78, 13.627], [1.177, 5.092, 6.399], [6.14, 9.698, 7.734], [0.122, 8.522, 5.554], [3.374, 1.186, 11.808], [4.744, 5.787, 8.396], [5.435, 4.437, 5.781], [9.903, 0.354, 8.652], [6.368, 7.091, 10.544], [5.652, 0.36, 5.456], [0.051, 3.935, 6.177], [10.154, 6.893, 11.942], [9.838, 3.474, 7.571], [5.136, 2.472, 10.059], [8.956, 8.503, 7.59], [0.944, 10.395, 12.653], [2.258, 10.492, 11.6], [6.292, 2.151, 8.971], [4.578, 7.365, 7.971], [5.369, 8.294, 5.702], [9.338, 4.465, 5.223], [4.732, 9.1, 11.857], [8.583, 6.984, 5.312], [2.973, 9.179, 6.444], [0.272, 2.372, 10.105], [1.333, 9.26, 6.401], [5.412, 1.902, 7.618], [8.642, 3.513, 18.125], [9.041, 8.372, 5.968], [8.276, 9.818, 12.801], [1.845, 1.586, 6.299], [7.796, 6.576, 11.094], [5.596, 4.886, 7.343], [3.983, 2.588, 11.184], [6.306, 9.817, 9.337], [3.397, 1.702, 5.89], [9.303, 1.704, 14.051], [3.217, 5.222, 8.083], [0.969, 8.95, 7.957], [6.674, 5.241, 5.082], [6.457, 7.742, 23.491], [6.563, 5.866, 20.104], [10.413, 6.003, 23.865], [1.839, 7.472, 18.766], [5.668, 7.636, 19.828], [6.628, 9.459, 19.768], [2.355, 9.5, 23.912], [5.16, 9.491, 23.861], [2.674, 4.244, 22.088], [10.454, 4.255, 21.901], [5.042, 3.624, 14.918], [7.386, 0.971, 18.652], [2.356, 5.994, 23.906], [7.93, 0.745, 22.1], [6.456, 0.743, 23.488], [7.602, 9.496, 23.918], [9.91, 3.972, 19.614], [10.46, 0.746, 21.904], [1.314, 9.556, 20.054], [10.406, 2.507, 23.855], [2.68, 0.744, 22.097], [3.206, 4.38, 18.73], [5.21, 7.736, 21.903], [7.932, 7.749, 22.107], [2.915, 2.335, 18.585], [5.272, 5.563, 17.714], [4.283, 0.608, 18.395], [5.203, 4.241, 21.895], [2.35, 2.499, 23.907], [7.452, 9.964, 16.324], [5.607, 0.74, 19.825], [4.171, 9.511, 20.355], [4.44, 9.116, 15.196], [10.462, 7.76, 21.912], [0.708, 7.887, 14.758], [7.926, 4.25, 22.095], [3.794, 5.994, 22.378], [7.597, 2.496, 23.906], [9.044, 5.999, 22.391], [1.206, 4.248, 23.485], [3.238, 6.232, 17.97], [5.209, 0.738, 21.9], [4.368, 7.961, 18.256], [5.159, 5.987, 23.857], [2.971, 9.429, 18.763], [9.279, 9.515, 20.139], [0.096, 7.862, 19.713], [9.662, 8.56, 13.39], [5.155, 2.494, 23.854], [9.611, 9.777, 14.995], [5.629, 7.684, 15.741], [1.212, 7.749, 23.495], [1.206, 0.748, 23.489], [4.009, 6.223, 20.24], [3.795, 9.495, 22.383], [7.602, 5.992, 23.916], [9.04, 2.5, 22.381], [7.14, 7.647, 18.117], [10.412, 9.507, 23.876], [3.79, 2.495, 22.377], [4.055, 2.425, 20.284], [6.19, 2.934, 19.075], [5.224, 9.601, 13.315], [8.102, 9.537, 18.226], [9.188, 2.307, 20.356], [6.452, 4.244, 23.483], [0.123, 0.729, 19.682], [9.048, 9.5, 22.395], [2.68, 7.747, 22.1], [5.15, 4.537, 19.777], [0.972, 2.789, 19.272], [9.762, 5.984, 20.043], [5.88, 3.544, 13.413], [2.792, 9.326, 16.575], [7.569, 5.571, 16.048], [7.522, 0.444, 14.463], [3.247, 7.917, 14.212], [3.094, 9.127, 11.749], [6.758, 2.375, 16.529], [0.626, 9.812, 16.445], [5.024, 2.244, 15.978], [0.272, 5.462, 12.892], [9.608, 4.908, 14.057], [9.747, 0.426, 17.869], [8.038, 5.683, 14.372], [1.736, 0.62, 18.26], [8.301, 7.357, 14.019], [6.425, 6.625, 16.873], [1.149, 2.57, 12.723], [1.614, 0.162, 10.122], [9.917, 8.395, 17.83], [3.568, 2.615, 16.783], [5.068, 0.613, 15.369], [0.443, 1.312, 13.722], [1.286, 0.931, 15.199], [2.443, 6.303, 16.17], [6.898, 4.951, 13.268]]}, "structure_after_r2SCAN": {"cell_angstrom": [10.5, 10.5, 29.0], "elements": "O Si O O O O O O Si Si O O O Si O O O Si O O Si O O O Si Si O Si Si Si Si O O O O O O Si Si O Si O Si O O O O O Si Si O O O Si O O O Si O O Si O Si O O Si Si O O O O O Hf O O O Hf O O O O O O O O O Hf O Hf O O O O O O O Hf O O O O O Hf O Hf O O O Hf O Hf Hf Hf O O O Hf O Hf Hf O O O Hf Hf O Hf O Hf O O Hf O O O Hf O Hf Hf Hf O Hf O O Ge O O Pa O O O Pa Ge Ge O O Ge O O Ge O O O O O Ge O O O", "tags": "1100001100011111010100011011000110001000100101011100010010010101011010002121112222112222121221221112211112122222121211112112212221221111121221111111111111111111111111111", "positions_angstrom": [[0.678, 4.698, 11.271], [0.765, 1.157, 9.145], [7.84, 9.416, 5.55], [8.157, 5.403, 7.339], [1.144, 0.239, 5.797], [3.814, 4.537, 5.537], [6.932, 8.337, 9.644], [7.091, 0.754, 9.403], [5.002, 1.686, 6.072], [2.759, 5.348, 6.5], [5.724, 2.92, 5.326], [6.711, 2.085, 13.223], [5.168, 9.93, 10.454], [7.523, 2.554, 17.856], [4.569, 3.656, 12.212], [5.33, 7.587, 11.622], [7.448, 3.324, 8.848], [9.305, 6.715, 10.444], [1.737, 1.59, 7.919], [2.706, 3.23, 10.464], [8.158, 5.497, 5.712], [0.932, 2.723, 5.599], [3.029, 6.828, 5.918], [9.349, 5.358, 9.507], [2.183, 7.031, 14.649], [9.995, 9.21, 8.602], [9.781, 8.204, 9.889], [1.225, 3.209, 11.112], [6.322, 9.556, 6.116], [4.019, 7.942, 6.534], [8.679, 4.283, 8.39], [5.606, 5.858, 9.753], [1.86, 5.855, 13.547], [1.177, 5.092, 6.399], [6.14, 9.698, 7.734], [0.122, 8.522, 5.554], [3.426, 1.19, 11.807], [4.744, 5.787, 8.396], [5.435, 4.437, 5.781], [9.903, 0.354, 8.652], [6.389, 7.079, 10.533], [5.652, 0.36, 5.456], [0.051, 3.935, 6.177], [10.217, 6.904, 11.878], [9.838, 3.474, 7.571], [5.21, 2.436, 10.077], [8.956, 8.503, 7.59], [0.994, 10.437, 12.605], [2.309, 10.511, 11.565], [6.323, 2.127, 8.958], [4.578, 7.365, 7.971], [5.369, 8.294, 5.702], [9.338, 4.465, 5.223], [4.759, 9.095, 11.824], [8.583, 6.984, 5.312], [2.973, 9.179, 6.444], [0.276, 2.392, 10.075], [1.333, 9.26, 6.401], [5.412, 1.902, 7.618], [8.797, 3.54, 17.949], [9.041, 8.372, 5.968], [8.352, 9.8, 12.681], [1.845, 1.586, 6.299], [7.822, 6.59, 11.089], [5.596, 4.886, 7.343], [4.025, 2.581, 11.152], [6.329, 9.805, 9.326], [3.397, 1.702, 5.89], [9.327, 1.751, 13.84], [3.217, 5.222, 8.083], [0.969, 8.95, 7.957], [6.674, 5.241, 5.082], [6.633, 7.806, 23.327], [6.722, 5.929, 19.94], [10.589, 6.067, 23.7], [1.977, 7.522, 18.632], [5.823, 7.694, 19.664], [6.772, 9.52, 19.585], [2.531, 9.564, 23.748], [5.336, 9.555, 23.697], [2.85, 4.308, 21.924], [10.63, 4.319, 21.737], [5.122, 3.722, 14.842], [7.529, 1.032, 18.49], [2.532, 6.058, 23.742], [8.106, 0.809, 21.936], [6.632, 0.807, 23.324], [7.778, 9.56, 23.753], [10.058, 4.035, 19.447], [10.636, 0.81, 21.74], [1.46, 9.612, 19.913], [10.582, 2.571, 23.691], [2.856, 0.808, 21.932], [3.366, 4.418, 18.576], [5.386, 7.8, 21.739], [8.108, 7.813, 21.943], [3.044, 2.395, 18.434], [5.412, 5.616, 17.577], [4.416, 0.659, 18.231], [5.379, 4.305, 21.731], [2.526, 2.563, 23.742], [7.534, 10.021, 16.154], [5.738, 0.806, 19.656], [4.331, 9.577, 20.187], [4.561, 9.144, 15.139], [10.638, 7.824, 21.748], [0.849, 8.001, 14.675], [8.102, 4.314, 21.93], [3.97, 6.058, 22.214], [7.773, 2.56, 23.742], [9.22, 6.063, 22.227], [1.382, 4.312, 23.32], [3.382, 6.283, 17.851], [5.385, 0.802, 21.736], [4.51, 8.027, 18.085], [5.335, 6.051, 23.692], [3.102, 9.485, 18.623], [9.427, 9.586, 19.977], [0.239, 7.926, 19.559], [9.785, 8.614, 13.294], [5.331, 2.558, 23.689], [9.713, 9.894, 14.84], [5.777, 7.694, 15.581], [1.388, 7.813, 23.33], [1.382, 0.812, 23.325], [4.169, 6.291, 20.054], [3.971, 9.559, 22.219], [7.778, 6.056, 23.751], [9.216, 2.564, 22.217], [7.294, 7.684, 17.944], [10.588, 9.571, 23.711], [3.966, 2.559, 22.213], [4.214, 2.466, 20.118], [6.328, 2.997, 18.88], [5.331, 9.636, 13.236], [8.21, 9.593, 18.049], [9.351, 2.366, 20.189], [6.628, 4.308, 23.319], [0.254, 0.788, 19.535], [9.224, 9.564, 22.231], [2.856, 7.811, 21.935], [5.317, 4.595, 19.619], [1.116, 2.854, 19.114], [9.92, 6.048, 19.884], [5.912, 3.633, 13.313], [2.893, 9.394, 16.428], [7.689, 5.559, 15.906], [7.594, 0.475, 14.282], [3.388, 7.951, 14.127], [3.12, 9.134, 11.721], [6.886, 2.406, 16.352], [0.726, 9.898, 16.316], [5.136, 2.29, 15.84], [0.378, 5.472, 12.783], [9.668, 4.869, 13.87], [9.872, 0.477, 17.7], [8.135, 5.704, 14.227], [1.848, 0.665, 18.11], [8.467, 7.378, 13.964], [6.571, 6.648, 16.72], [1.22, 2.646, 12.635], [1.647, 0.176, 10.096], [10.056, 8.474, 17.669], [3.652, 2.614, 16.618], [5.194, 0.659, 15.234], [0.488, 1.396, 13.62], [1.319, 1.059, 15.109], [2.537, 6.348, 16.067], [6.948, 5.022, 13.133]]}, "run_times": ["melt and quench of 2 cells with the learned potential PET-MAD, 64 runs (169 atoms): 3,075 to 6,263 s each on 4 vCPUs (AMD EPYC, Intel Xeon).", "r²SCAN relaxation, 128 runs (169 atoms): 196 to 2,552 s each on 16 vCPUs (AMD EPYC, Intel Xeon).", "HSE06 single point, 4 runs (169 atoms): 433 to 587 s each on 16 vCPUs (AMD EPYC)."]}